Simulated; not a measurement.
{"formula": "SrPdAuAl2", "space_group": "P4/nmm", "property": "orbital make-up of the electronic states", "method": {"name": "r²SCAN, with Löwdin's projections of the states", "program": "our DFT code", "known_error": "In our tests on 61 crystals, our DFT code and VASP agreed within 0.05 eV on a centre and 1 point on a share nine times in ten, but another choice of orbitals often changes a share by 10 to 60% of itself, and typically moves a centre by 0.1 eV, or by 0.3 for an early metal's d and 0.7 for a metal's p."}, "notes": ["Our DFT code projects the states on free atoms' orbitals, made orthogonal by Löwdin's method, and our own script averages over energy, so counts and shares are approximate.", "A shell's centre is the mean energy of the middle 80% of its filled states, over all its element's atoms, and its marks are the means around their 10% and 90% points. Its count includes its share of the bonds, so a formally empty shell has one too.", "Energies are from the Fermi level, and states are counted down to −12 eV, or −17 for Al 3p. A shell may have gaps between its marks, so its centre is a mean and needn't be a level. Weight in a distant band can pull a mark far out, and the centre too.", "Densities of states are of both spins, and are converged to about 5%, except beside narrow peaks and in dips. Those at the Fermi level are averaged over about 0.1 eV, so beside a steep edge they take in its tail.", "The rest of the states lies in shells that aren't named, such as most elements' outer s, or in no orbital, as between the atoms. Most metals' empty p shells aren't projected on, so their neighbours' counts and shares take in part of that weight.", "The empty d shell of Sr is projected on for the shares, and not for the counts.", "The d shell of Sr is wide enough to take in part of the neighbours' states, so its weight at the Fermi level can be too high.", "These states are calculated without spin–orbit coupling, which would split Au 5d."], "values": {"filled_shells": {"Pd 4d": {"electrons_per_atom": 9.4, "centre_eV": -3.59, "lower_mark_eV": -4.9, "upper_mark_eV": -2.5}, "Au 5d": {"electrons_per_atom": 9.6, "centre_eV": -5.39, "lower_mark_eV": -6.3, "upper_mark_eV": -4.5}, "Al 3p": {"electrons_per_atom": 2.4, "centre_eV": -2.87, "lower_mark_eV": -6.4, "upper_mark_eV": -0.4}}, "states_at_the_fermi_level_per_eV_per_atom": 0.41, "mean_states_per_eV_per_atom_in_ranges_from_the_fermi_level": {"−1.5 to 0 eV": 0.41, "−0.3 to 0 eV": 0.44, "0 to 0.3 eV": 0.45, "0 to 1.5 eV": 0.4}, "shares_at_the_fermi_level_percent": {"Al 3p": 48, "Sr 4d": 21, "Pd 4d": 9, "Au 5d": 4, "the rest": 17}, "states_at_the_fermi_level_per_eV_per_atom_of_its_element": {"Sr 4d": 0.43, "Pd 4d": 0.19, "Au 5d": 0.082, "Al 3p": 0.48}}, "structure": {"origin_choice": 2, "cell": {"a": 4.478, "c": 10.274}, "sites": [["Sr", "2c", 0.25, 0.25, 0.2429], ["Pd", "2a", 0.75, 0.25, 0], ["Au", "2c", 0.25, 0.25, 0.6344], ["Al", "2b", 0.75, 0.25, 0.5], ["Al", "2c", 0.25, 0.25, 0.8887]], "relaxed_in": "r²SCAN", "starting_structure": "a calculated one from the Open Quantum Materials Database"}, "ground_state": {"method": "r²SCAN", "program": "our DFT code", "energy_above_hull_meV_per_atom": 24, "magnetic_order": "none"}, "notes_on_the_results": {"notes": ["Within 1.5 eV of the Fermi level the density of states, per eV and atom and averaged over about 0.1 eV, is highest (0.52) at −0.35 eV. Within 1.5 eV of the Fermi level it is lowest (0.27) at the lower end of that range."]}, "run_times": {"this_property": ["Our DFT code, r²SCAN single point with density of states, 2 runs (10 atoms, 256 k-points, 1,575-point k-mesh for the density of states): 14 to 16 s each on 16 vCPUs (AMD EPYC).", "Of these, the runs added for the analysis of the shells (methods run: r²SCAN) used 4.3 vCPU-minutes.", "Of these, the runs added for the analysis of the Fermi level (methods run: r²SCAN) used 3.7 vCPU-minutes.", "A calculation may also rest on runs that weren't added for it."]}}